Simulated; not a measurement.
{"formula": "HfZrAg6", "space_group": "Pmm2", "property": "electric field gradients and quadrupole couplings", "method": {"name": "r²SCAN", "program": "dft", "known_error": "In our tests on 74 crystals, 83 quadrupole couplings of various elements lay typically 10% from the measured ones, and within 25% four times in five, though small ones can be far off."}, "notes": ["The gradients are for atoms at rest. Vzz is the tensor's principal value of largest size. A coupling is the size of eQVzz/h, for the isotope's tabulated quadrupole moment Q (Stone, IAEA, INDC(NDS)-0833, 2021). A site's number counts its element's sites in the structure's order.", "Spin–orbit coupling is left out, which can move the gradients at and beside Hf. In our tests it moved some heavy elements' by next to nothing, and Bi's in Bi₂Se₃ by over half."], "caution": "Some of these results are doubtful; see the notes after them.", "values": {"sites": {"Hf": {"Vzz_1e21_V_per_m2": 7.95, "asymmetry": 0.73, "Vzz_axis": "along c", "isotope": "177Hf", "quadrupole_coupling_size_MHz": 648, "highest_NQR_line_MHz": 131}, "Zr": {"Vzz_1e21_V_per_m2": 3.69, "asymmetry": 0.69, "isotope": "91Zr", "quadrupole_coupling_size_MHz": 15.7, "highest_NQR_line_MHz": 4.38}, "Ag1": {"Vzz_1e21_V_per_m2": 3.52, "asymmetry": 0.81}, "Ag2": {"Vzz_1e21_V_per_m2": 3.91, "asymmetry": 0.92}, "Ag3": {"Vzz_1e21_V_per_m2": -2.34, "asymmetry": 0.73}, "Ag4": {"Vzz_1e21_V_per_m2": -2.38, "asymmetry": 0.81}}}, "structure": {"cell": {"a": 4.831, "b": 6.045, "c": 4.957}, "sites": [["Hf", "1a", 0, 0, 0], ["Zr", "1d", 0.5, 0.5, 0.3141], ["Ag", "1b", 0, 0.5, 0.984], ["Ag", "1c", 0.5, 0, 0.3259], ["Ag", "2g", 0, 0.2508, 0.4932], ["Ag", "2h", 0.5, 0.2445, 0.821]], "relaxed_in": "r²SCAN", "starting_structure": "a calculated one from the Open Quantum Materials Database"}, "ground_state": {"method": "r²SCAN", "program": "dft", "energy_above_hull_meV_per_atom": 60, "magnetic_order": "none"}, "notes_on_the_results": {"notes": ["At Zr, Ag1, Ag2, Ag3 and Ag4, a coarser mesh of k-points may change the gradient by up to a quarter, or by 0.04 × 10²¹ V/m² where it is small.", "Where the asymmetry is near 1, Vzz's sign and axis say little."]}, "run_times": {"this_property": ["r²SCAN single point with electric field gradients, 2 runs (8 atoms): 35 s (1,296 k-points) and 84 s (2,772 k-points) on 16 vCPUs (Intel Xeon)."]}}